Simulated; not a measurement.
{"material": "Lu on InAs(001)", "family": "semiconductors under one contact", "design": {"semiconductor": "InAs", "face": "(001)", "contact": "Lu"}, "name": "Lu on InAs(001)", "semiconductor": "InAs", "semiconductor_face": "(001)", "contact": "Lu", "contact_structure": "hcp", "contact_space_group": "P6_3/mmc", "spin": "none, so any magnetic order is left out", "terminating_element": null, "segregated_element": null, "method": "Periodic cells of alternating semiconductor and contact, each with two interfaces and its own orientation of the contact, which takes the strain. The learned potential PET-MAD chose each cell's endings and arrangement. Our DFT code then relaxed all but the semiconductor's middle in r²SCAN (PAW, 480 eV). A barrier joins r²SCAN's Fermi level to the bulk's HSE06 band edges through the electrostatic potential in that middle, with spin–orbit coupling in the valence edge. It and the interface energy are means of the cell's two interfaces. The interface energy is against the bulk semiconductor and the strained contact, whose strain energy is the learned potential's, at the chemical potentials given, which are in the middle of any range that is left free, and against the pure element for any added atoms. That with no reservoir has each cell at the potentials that favour it least, of those that the two crystals allow. A relaxation has settled once its forces are under 0.12 eV/Å and the next step promises under 0.03 eV, or once they are under 0.35 eV/Å and two steps have gained under 0.03 eV.", "check_against_measurements": {"summary": "The calculated electron barriers were compared with 84 published values, for cleanly laid metals and a few silicides on 16 semiconductors, and their difference between two semiconductors under one contact was 0.42 eV off (root mean square), or 0.38 eV without two partly finished cases. Diamond, SiC, GaN and ZnO were then set aside, as their barriers had been 0.6 to 1.2 eV off in separate checks of changing the contact, and on the other eleven it was 0.30 eV off, against 0.58 eV for predicting none, with barriers that were 0.16 eV too low on average, and nearly 0.4 eV on ZnS, ZnTe and CdTe. The difference between two contacts on one III–V crystal was worse than predicting none, and so was that between two nitrides or other such compounds on Si or Ge. On Ge, counting a later comparison, six of the seven contacts that were calculated under 0.35 eV measure 0.49 to 0.60. The ordered alloys, InAs, GaSb, AlSb, AlP, BP, BAs, BeTe, CdSe, the polar faces of CdS, compound contacts on any of these but Si and Ge, hole barriers, interface energies and the effect of changing the face are unchecked.", "properties": {"electron barrier": {"bar": "missed, with an error in a change of 0.42 eV, against a bar of 0.40 and 1.50 for predicting no change, once two partly finished cases are counted", "least_change_taken_as_resolved": "0.45 eV"}}, "failed": {"a barrier's change between two contacts on one III–V crystal": "an error in a change of 0.22 eV, against a bar of 0.40 and 0.17 for predicting no change", "a barrier's change between two nitrides or other such compounds on Si or Ge": "an error in a change of 0.36 eV, against a bar of 0.40 and 0.26 for predicting no change"}}, "known_limit": "Where our DFT code holds a lanthanide's 4f shell in the core, it uses pslibrary's PAW files with an added f projector. That projector was set by agreement with VASP, so a repeat in VASP isn't wholly independent.", "notes": ["arsenic's chemical potential is against its layers as r²SCAN relaxed them, which lie much further apart than in grey arsenic", "the 4f electrons of Lu are held in the core, as for a trivalent atom", "every interface is clean and at 0 K; the search lets the outer 3 to 4 Å of each crystal mix, which for a reactive metal can take up most or all of the contact, as that may be only 11 Å thick", "the search is short and can miss the lowest arrangement, and the barriers have no image lowering or band bending", "the k-mesh is shifted to leave out the zone's centre, so states at a band's very edge aren't sampled; a negative barrier means that the Fermi level lies in the band, and its size is rough", "VASP supplied the band edges' small steps from the k-mesh to the true extrema, and the spin–orbit shift"], "caution": "Some of these results are doubtful; see the notes after them.", "electron_barrier_eV": -0.69, "hole_barrier_eV": 0.94, "hse06_band_gap_eV": 0.25, "interface_energy_J_per_m2": -2.66, "interface_energy_with_no_reservoir_J_per_m2": -2.42, "values_are": "means over the cells", "cells_without_a_result": 0, "barrier_standard_error_eV": 0.2, "barrier_standard_error_is": "from the difference between a cell's two interfaces", "chemical_potentials_against_the_elements_eV": {"In": -0.39, "As": -0.39, "Lu": 0.0}, "cells": [{"contact_face": "(0001)", "contact_strains_percent": [4.2, 0.2], "area_angstrom2": 56.0, "formula": "As29In24Lu35", "electron_barrier_eV": -0.64, "hole_barrier_eV": 0.88, "interface_energy_J_per_m2": -2.87, "rough_electron_barriers_at_the_semiconductors_upper_and_lower_faces_from_the_field_in_its_middle_eV": [-0.97, -0.3], "k_mesh": [6, 4, 1], "largest_force_eV_per_angstrom": 0.055, "relaxation_settled": true, "thickest_mixed_layer_angstrom": 6.3, "contact_atoms": 35, "contact_atoms_over_3.6_angstrom_from_the_semiconductors": 9, "structure_from_the_learned_potential": {"lattice_angstrom": [[4.319, 4.319, 0.0], [-8.638, 4.319, 0.0], [-2.318, 2.513, 43.134]], "species": ["As", "Lu", "Lu", "Lu", "Lu", "Lu", "As", "As", "As", "Lu", "Lu", "Lu", "In", "Lu", "As", "In", "In", "As", "As", "In", "In", "In", "As", "As", "As", "In", "In", "In", "As", "As", "As", "In", "In", "In", "As", "As", "As", "In", "In", "In", "As", "As", "As", "In", "In", "In", "As", "As", "As", "In", "In", "In", "As", "As", "As", "In", "In", "In", "Lu", "Lu", "Lu", "Lu", "Lu", "Lu", "As", "As", "As", "Lu", "Lu", "Lu", "Lu", "Lu", "As", "Lu", "Lu", "Lu", "Lu", "Lu", "Lu", "Lu", "Lu", "Lu", "Lu", "Lu", "Lu", "Lu", "Lu", "Lu"], "cartesian_positions_angstrom": [[-6.361, 3.927, -17.188], [-0.631, 5.926, -16.381], [-1.713, 2.66, -16.301], [1.828, 3.417, -16.245], [-4.106, 5.228, -16.079], [-7.967, 4.605, -15.065], [-3.869, 3.021, -14.262], [-0.012, 2.844, -14.074], [-5.305, 6.713, -14.027], [-1.716, 4.838, -13.384], [-2.205, 1.057, -13.178], [-4.933, 4.448, -12.126], [-3.665, 8.148, -12.111], [0.824, 2.589, -11.395], [-2.808, 5.95, -11.059], [-0.099, 5.616, -10.901], [-2.18, 3.173, -10.485], [2.865, 4.598, -10.552], [-6.331, 5.152, -9.84], [-4.119, 4.261, -8.508], [-0.12, 4.229, -8.38], [-8.404, 4.275, -8.435], [-4.271, 6.437, -6.939], [0.002, 2.107, -6.87], [-0.037, 6.444, -6.89], [-2.16, 2.16, -5.344], [-2.16, 6.478, -5.344], [2.16, 2.16, -5.344], [-2.16, 4.319, -3.818], [-6.478, 4.319, -3.818], [2.16, 4.319, -3.818], [-4.319, 8.638, -2.29], [0.0, 4.319, -2.29], [-4.319, 4.319, -2.29], [0.0, 2.16, -0.764], [-4.319, 2.16, -0.764], [-4.319, 6.478, -0.764], [-2.16, 6.478, 0.764], [-6.478, 6.478, 0.764], [-2.16, 2.16, 0.764], [-6.478, 4.319, 2.29], [2.16, 4.319, 2.29], [-2.16, 4.319, 2.29], [0.0, 4.319, 3.818], [-4.319, 4.319, 3.818], [0.0, 0.0, 3.818], [-4.319, 2.16, 5.344], [-4.319, 6.478, 5.344], [0.0, 2.16, 5.344], [-6.48, 6.472, 6.841], [-2.158, 2.157, 6.849], [-2.16, 6.459, 6.839], [-6.49, 4.32, 8.455], [2.161, 4.328, 8.473], [-2.132, 4.334, 8.487], [-4.332, 4.78, 10.079], [0.004, 0.524, 10.098], [0.032, 4.847, 10.125], [-2.179, 6.923, 10.764], [2.17, 2.636, 10.79], [-2.126, 2.656, 10.828], [-4.278, 4.788, 13.021], [-0.006, 0.322, 13.039], [-0.004, 4.736, 13.084], [-2.22, 6.8, 13.557], [2.214, 2.658, 13.581], [-2.13, 2.594, 13.634], [0.521, 2.13, 15.786], [-4.402, 6.828, 15.796], [-4.929, 3.139, 15.814], [-1.902, 4.465, 15.885], [1.819, 5.129, 15.908], [-7.044, 4.301, 17.056], [0.246, 3.975, 18.674], [-0.61, 0.472, 18.698], [-2.272, 6.418, 18.725], [-3.078, 2.984, 18.683], [-5.622, 5.717, 18.844], [-1.201, 2.45, 21.437], [2.191, 3.283, 21.382], [-3.732, 4.973, 21.574], [-0.271, 5.966, 21.422], [-7.279, 4.116, 21.396], [0.334, 4.078, 24.025], [-0.617, 0.279, 23.992], [-2.206, 6.58, 24.098], [-2.895, 3.015, 24.473], [-5.911, 5.709, 24.115]]}, "structure_relaxed_in_r2scan": {"lattice_angstrom": [[4.319, 4.319, 0.0], [-8.638, 4.319, 0.0], [-2.156, 2.467, 43.247]], "species": ["As", "Lu", "Lu", "Lu", "Lu", "Lu", "As", "As", "As", "Lu", "Lu", "Lu", "In", "Lu", "As", "In", "In", "As", "As", "In", "In", "In", "As", "As", "As", "In", "In", "In", "As", "As", "As", "In", "In", "In", "As", "As", "As", "In", "In", "In", "As", "As", "As", "In", "In", "In", "As", "As", "As", "In", "In", "In", "As", "As", "As", "In", "In", "In", "Lu", "Lu", "Lu", "Lu", "Lu", "Lu", "As", "As", "As", "Lu", "Lu", "Lu", "Lu", "Lu", "As", "Lu", "Lu", "Lu", "Lu", "Lu", "Lu", "Lu", "Lu", "Lu", "Lu", "Lu", "Lu", "Lu", "Lu", "Lu"], "cartesian_positions_angstrom": [[-6.261, 3.957, -17.185], [-0.669, 5.942, -16.383], [-1.704, 2.709, -16.22], [1.793, 3.322, -16.25], [-4.122, 5.22, -15.98], [-8.039, 4.492, -15.166], [-3.864, 2.998, -14.24], [0.013, 2.778, -14.05], [-5.304, 6.711, -13.955], [-1.687, 4.828, -13.315], [-2.165, 1.024, -13.105], [-4.899, 4.492, -12.057], [-3.598, 8.235, -12.126], [0.773, 2.67, -11.307], [-2.756, 6.023, -11.029], [-0.064, 5.677, -10.896], [-2.174, 3.182, -10.511], [2.908, 4.605, -10.536], [-6.318, 5.234, -9.791], [-4.052, 4.226, -8.536], [-0.096, 4.242, -8.411], [-8.379, 4.27, -8.433], [-4.275, 6.407, -6.934], [-0.001, 2.107, -6.851], [-0.035, 6.435, -6.864], [-2.16, 2.16, -5.344], [-2.16, 6.478, -5.344], [2.16, 2.16, -5.344], [-2.16, 4.319, -3.818], [-6.478, 4.319, -3.818], [2.16, 4.319, -3.818], [-4.319, 8.638, -2.29], [0.0, 4.319, -2.29], [-4.319, 4.319, -2.29], [0.0, 2.16, -0.764], [-4.319, 2.16, -0.764], [-4.319, 6.478, -0.764], [-2.16, 6.478, 0.764], [-6.478, 6.478, 0.764], [-2.16, 2.16, 0.764], [-6.478, 4.319, 2.29], [2.16, 4.319, 2.29], [-2.16, 4.319, 2.29], [0.0, 4.319, 3.818], [-4.319, 4.319, 3.818], [0.0, 0.0, 3.818], [-4.319, 2.16, 5.344], [-4.319, 6.478, 5.344], [0.0, 2.16, 5.344], [-6.481, 6.506, 6.845], [-2.162, 2.186, 6.849], [-2.16, 6.496, 6.85], [-6.462, 4.35, 8.453], [2.162, 4.346, 8.448], [-2.123, 4.344, 8.456], [-4.294, 4.777, 10.099], [-0.006, 0.44, 10.105], [0.017, 4.769, 10.154], [-2.129, 6.952, 10.804], [2.144, 2.594, 10.783], [-2.13, 2.62, 10.822], [-4.282, 4.781, 13.01], [0.019, 0.335, 13.024], [0.006, 4.747, 13.07], [-2.23, 6.798, 13.635], [2.201, 2.683, 13.591], [-2.1, 2.589, 13.656], [0.489, 2.156, 15.754], [-4.45, 6.829, 15.782], [-4.933, 3.202, 15.855], [-1.927, 4.5, 15.865], [1.802, 5.123, 15.912], [-7.095, 4.321, 17.052], [0.294, 3.974, 18.727], [-0.596, 0.483, 18.793], [-2.27, 6.487, 18.788], [-3.026, 3.029, 18.724], [-5.646, 5.676, 18.901], [-1.16, 2.48, 21.485], [2.26, 3.308, 21.463], [-3.708, 5.002, 21.612], [-0.24, 6.007, 21.511], [-7.254, 4.163, 21.529], [0.27, 4.023, 24.084], [-0.644, 0.334, 24.132], [-2.277, 6.525, 24.202], [-3.042, 3.022, 24.505], [-5.848, 5.677, 24.2]]}}, {"contact_face": "(0001)", "contact_strains_percent": [0.2, -3.5], "area_angstrom2": 93.3, "formula": "As46In40Lu53", "electron_barrier_eV": -0.75, "hole_barrier_eV": 1.0, "interface_energy_J_per_m2": -2.44, "rough_electron_barriers_at_the_semiconductors_upper_and_lower_faces_from_the_field_in_its_middle_eV": [-0.96, -0.54], "depth_of_the_deepest_atom_whose_bonding_differs_from_the_bulks_angstrom": 4.4, "k_mesh": [4, 2, 1], "largest_force_eV_per_angstrom": 0.088, "relaxation_settled": true, "thickest_mixed_layer_angstrom": 6.8, "contact_atoms": 53, "contact_atoms_over_3.6_angstrom_from_the_semiconductors": 15, "structure_from_the_learned_potential": {"lattice_angstrom": [[4.319, 4.319, 0.0], [-12.957, 8.638, 0.0], [-1.6, -1.098, 40.333]], "species": ["As", "Lu", "Lu", "Lu", "Lu", "Lu", "Lu", "Lu", "Lu", "As", "In", "As", "Lu", "In", "As", "As", "Lu", "Lu", "Lu", "In", "Lu", "Lu", "In", "As", "As", "Lu", "In", "As", "As", "As", "Lu", "In", "In", "In", "In", "In", "As", "As", "As", "As", "As", "In", "In", "In", "In", "In", "As", "As", "As", "As", "As", "In", "In", "In", "In", "In", "As", "As", "As", "As", "As", "In", "In", "In", "In", "In", "As", "As", "As", "As", "As", "In", "In", "In", "In", "In", "As", "As", "As", "As", "As", "In", "In", "In", "In", "In", "As", "As", "As", "As", "As", "In", "In", "In", "In", "In", "Lu", "Lu", "Lu", "Lu", "Lu", "As", "Lu", "Lu", "Lu", "Lu", "Lu", "As", "As", "As", "As", "As", "Lu", "Lu", "Lu", "Lu", "Lu", "Lu", "Lu", "Lu", "Lu", "Lu", "Lu", "Lu", "Lu", "Lu", "Lu", "Lu", "Lu", "Lu", "Lu", "Lu", "Lu", "Lu", "Lu", "Lu", "Lu", "Lu", "Lu"], "cartesian_positions_angstrom": [[-3.82, 5.522, -16.698], [-9.002, 7.153, -16.424], [-1.118, 3.143, -16.246], [-5.613, 7.929, -16.315], [2.062, 4.24, -16.17], [-11.232, 9.56, -16.13], [-0.257, 6.639, -16.143], [-8.017, 10.642, -16.008], [-6.736, 4.834, -15.904], [-0.3, 0.492, -14.408], [-5.273, 9.846, -14.05], [-0.569, 4.631, -13.995], [-3.291, 5.526, -14.016], [-2.598, 2.146, -13.755], [-1.177, 7.852, -13.754], [-9.711, 10.244, -13.556], [-7.85, 8.246, -13.349], [0.731, 2.55, -12.846], [-11.343, 7.699, -12.808], [-5.11, 7.285, -12.372], [-7.164, 5.013, -12.296], [-0.648, 6.072, -11.49], [-1.781, 1.891, -10.996], [-9.004, 7.36, -10.929], [-12.46, 9.101, -10.794], [-9.626, 10.472, -10.715], [-6.459, 9.593, -10.727], [1.339, 3.951, -10.467], [-2.379, 4.313, -10.084], [-2.075, 8.326, -9.897], [-6.846, 6.698, -9.281], [-4.498, 8.548, -8.669], [-0.262, 4.237, -8.397], [-4.307, 4.265, -8.301], [-9.382, 8.569, -8.258], [-12.209, 8.716, -8.211], [-0.019, 2.166, -6.848], [-8.561, 6.378, -6.984], [-8.616, 10.799, -6.971], [-0.004, 6.402, -6.883], [-4.384, 6.51, -6.944], [-6.478, 10.797, -5.344], [-2.16, 6.478, -5.344], [-6.478, 6.478, -5.344], [2.16, 2.16, -5.344], [-2.16, 2.16, -5.344], [-10.797, 8.638, -3.818], [-6.478, 4.319, -3.818], [-6.478, 8.638, -3.818], [2.16, 4.319, -3.818], [-2.16, 4.319, -3.818], [-4.319, 8.638, -2.29], [0.0, 4.319, -2.29], [-4.319, 4.319, -2.29], [-8.638, 8.638, -2.29], [0.0, 0.0, -2.29], [-8.638, 6.478, -0.764], [0.0, 6.478, -0.764], [-4.319, 6.478, -0.764], [-8.638, 10.797, -0.764], [0.0, 2.16, -0.764], [-2.16, 6.478, 0.764], [2.16, 2.16, 0.764], [-2.16, 2.16, 0.764], [-6.478, 6.478, 0.764], [-6.478, 10.797, 0.764], [-6.478, 4.319, 2.29], [2.16, 4.319, 2.29], [-2.16, 4.319, 2.29], [-6.478, 8.638, 2.29], [-10.797, 8.638, 2.29], [0.0, 4.319, 3.818], [-8.638, 8.638, 3.818], [0.0, 0.0, 3.818], [-4.319, 4.319, 3.818], [-4.319, 8.638, 3.818], [0.0, 6.478, 5.344], [-8.638, 10.797, 5.344], [0.0, 2.16, 5.344], [-4.319, 6.478, 5.344], [-8.638, 6.478, 5.344], [2.163, 2.23, 6.902], [-6.477, 6.493, 6.8], [-6.482, 10.8, 6.799], [-2.165, 2.098, 6.887], [-2.159, 6.478, 6.804], [-2.116, 4.327, 8.389], [-10.848, 8.619, 8.395], [-6.468, 4.34, 8.408], [-6.464, 8.65, 8.421], [2.173, 4.344, 8.738], [-4.248, 4.555, 9.986], [-8.706, 8.663, 10.004], [-4.292, 8.862, 10.038], [-0.179, 4.022, 10.238], [0.189, 0.538, 10.238], [-6.424, 6.647, 10.577], [-2.057, 6.646, 10.621], [-6.603, 10.897, 10.652], [-2.556, 2.167, 11.017], [-10.407, 11.056, 11.072], [2.157, 4.474, 12.804], [-4.608, 4.58, 12.886], [-8.343, 8.606, 12.92], [-4.324, 8.738, 12.944], [-0.567, 4.782, 13.209], [-12.413, 8.418, 13.228], [-6.429, 6.627, 13.448], [-2.272, 6.958, 13.482], [-6.34, 10.583, 13.515], [-2.654, 3.011, 13.986], [-10.326, 10.194, 13.986], [2.111, 4.515, 15.63], [-3.624, 5.961, 15.792], [-6.11, 8.43, 15.827], [-9.5, 7.444, 15.858], [-6.954, 4.978, 15.83], [-0.336, 6.883, 15.952], [-8.4, 10.725, 15.979], [1.114, 1.194, 16.258], [-1.233, 3.555, 16.298], [-5.063, 4.563, 18.623], [-1.825, 5.583, 18.745], [-7.437, 6.972, 18.595], [-4.133, 7.911, 18.543], [-9.791, 9.375, 18.742], [-6.433, 10.393, 18.678], [0.746, 3.173, 18.792], [4.007, 4.099, 18.716], [-2.722, 2.097, 18.724], [-3.909, 5.906, 21.524], [-0.378, 6.906, 21.421], [-6.037, 8.419, 21.331], [-7.141, 4.882, 21.336], [-8.373, 10.834, 21.41], [-9.299, 7.527, 21.418], [2.164, 4.521, 21.448], [1.231, 1.217, 21.454], [-1.287, 3.59, 21.377]]}, "structure_relaxed_in_r2scan": {"lattice_angstrom": [[4.319, 4.319, 0.0], [-12.957, 8.638, 0.0], [-1.583, -0.743, 40.468]], "species": ["As", "Lu", "Lu", "Lu", "Lu", "Lu", "Lu", "Lu", "Lu", "As", "In", "As", "Lu", "In", "As", "As", "Lu", "Lu", "Lu", "In", "Lu", "Lu", "In", "As", "As", "Lu", "In", "As", "As", "As", "Lu", "In", "In", "In", "In", "In", "As", "As", "As", "As", "As", "In", "In", "In", "In", "In", "As", "As", "As", "As", "As", "In", "In", "In", "In", "In", "As", "As", "As", "As", "As", "In", "In", "In", "In", "In", "As", "As", "As", "As", "As", "In", "In", "In", "In", "In", "As", "As", "As", "As", "As", "In", "In", "In", "In", "In", "As", "As", "As", "As", "As", "In", "In", "In", "In", "In", "Lu", "Lu", "Lu", "Lu", "Lu", "As", "Lu", "Lu", "Lu", "Lu", "Lu", "As", "As", "As", "As", "As", "Lu", "Lu", "Lu", "Lu", "Lu", "Lu", "Lu", "Lu", "Lu", "Lu", "Lu", "Lu", "Lu", "Lu", "Lu", "Lu", "Lu", "Lu", "Lu", "Lu", "Lu", "Lu", "Lu", "Lu", "Lu", "Lu", "Lu"], "cartesian_positions_angstrom": [[-3.792, 5.161, -16.619], [-8.915, 6.856, -16.737], [-1.441, 3.24, -16.26], [-5.268, 7.765, -16.375], [1.829, 3.87, -15.859], [-10.925, 9.227, -16.16], [-0.42, 6.607, -16.082], [-7.967, 10.481, -16.27], [-6.661, 5.006, -15.507], [-0.341, 0.832, -14.844], [-5.605, 9.867, -14.285], [-0.5, 4.618, -13.984], [-3.286, 5.308, -13.881], [-2.677, 2.193, -13.674], [-1.428, 7.706, -13.546], [-9.914, 10.533, -13.754], [-8.23, 8.241, -13.703], [0.526, 2.448, -12.764], [-11.772, 7.663, -13.058], [-5.639, 6.9, -12.934], [-7.826, 4.621, -12.205], [-0.723, 6.012, -11.37], [-1.877, 1.815, -10.912], [-9.356, 7.218, -11.36], [-12.618, 8.948, -10.835], [-9.822, 10.179, -10.858], [-6.754, 9.48, -11.182], [1.2, 3.867, -10.436], [-2.468, 4.252, -9.999], [-2.247, 8.364, -9.872], [-7.065, 6.828, -9.77], [-4.739, 8.543, -8.635], [-0.318, 4.213, -8.318], [-4.464, 4.35, -8.282], [-9.008, 8.775, -8.297], [-11.919, 8.73, -8.244], [-0.022, 2.1, -6.838], [-8.586, 6.434, -7.022], [-8.607, 10.96, -6.86], [-0.013, 6.434, -6.882], [-4.334, 6.537, -6.844], [-6.478, 10.797, -5.344], [-2.16, 6.478, -5.344], [-6.478, 6.478, -5.344], [2.16, 2.16, -5.344], [-2.16, 2.16, -5.344], [-10.797, 8.638, -3.818], [-6.478, 4.319, -3.818], [-6.478, 8.638, -3.818], [2.16, 4.319, -3.818], [-2.16, 4.319, -3.818], [-4.319, 8.638, -2.29], [0.0, 4.319, -2.29], [-4.319, 4.319, -2.29], [-8.638, 8.638, -2.29], [0.0, 0.0, -2.29], [-8.638, 6.478, -0.764], [0.0, 6.478, -0.764], [-4.319, 6.478, -0.764], [-8.638, 10.797, -0.764], [0.0, 2.16, -0.764], [-2.16, 6.478, 0.764], [2.16, 2.16, 0.764], [-2.16, 2.16, 0.764], [-6.478, 6.478, 0.764], [-6.478, 10.797, 0.764], [-6.478, 4.319, 2.29], [2.16, 4.319, 2.29], [-2.16, 4.319, 2.29], [-6.478, 8.638, 2.29], [-10.797, 8.638, 2.29], [0.0, 4.319, 3.818], [-8.638, 8.638, 3.818], [0.0, 0.0, 3.818], [-4.319, 4.319, 3.818], [-4.319, 8.638, 3.818], [0.0, 6.478, 5.344], [-8.638, 10.797, 5.344], [0.0, 2.16, 5.344], [-4.319, 6.478, 5.344], [-8.638, 6.478, 5.344], [2.157, 2.204, 6.913], [-6.479, 6.483, 6.818], [-6.478, 10.844, 6.83], [-2.161, 2.134, 6.905], [-2.156, 6.433, 6.834], [-2.094, 4.315, 8.459], [-10.835, 8.644, 8.446], [-6.438, 4.308, 8.389], [-6.491, 8.657, 8.401], [2.156, 4.337, 8.622], [-4.253, 4.538, 10.031], [-8.676, 8.725, 10.057], [-4.3, 8.721, 10.001], [0.004, 4.339, 10.296], [-0.003, 0.114, 10.251], [-6.478, 6.59, 10.663], [-2.099, 6.692, 10.772], [-6.445, 10.827, 10.778], [-2.261, 2.437, 11.205], [-10.747, 10.713, 11.238], [2.151, 4.43, 12.679], [-4.536, 4.628, 12.944], [-8.344, 8.499, 12.96], [-4.334, 8.744, 12.914], [-0.533, 4.867, 13.236], [-12.472, 8.285, 13.206], [-6.365, 6.62, 13.492], [-2.272, 7.023, 13.629], [-6.35, 10.517, 13.633], [-2.651, 2.972, 14.06], [-10.337, 10.117, 14.02], [2.085, 4.502, 15.563], [-3.634, 6.006, 15.924], [-6.142, 8.444, 15.842], [-9.594, 7.532, 15.936], [-6.986, 5.054, 15.836], [-0.313, 6.858, 16.085], [-8.471, 10.738, 16.047], [1.057, 1.226, 16.272], [-1.293, 3.622, 16.368], [-5.095, 4.63, 18.704], [-1.86, 5.627, 18.896], [-7.433, 7.036, 18.616], [-4.104, 8.013, 18.586], [-9.844, 9.501, 18.792], [-6.44, 10.497, 18.705], [0.731, 3.36, 18.863], [3.972, 4.238, 18.798], [-2.706, 2.216, 18.949], [-4.029, 5.935, 21.681], [-0.425, 6.999, 21.477], [-6.04, 8.485, 21.202], [-7.235, 4.864, 21.586], [-8.362, 10.955, 21.366], [-9.22, 7.638, 21.384], [2.137, 4.601, 21.81], [1.14, 1.336, 21.496], [-1.286, 3.752, 21.615]]}}], "notes_on_the_results": {"notes": ["in cells 1 and 2 the two interfaces together are rich in the semiconductor's anions, as the search could choose among a face's endings and add atoms; a real contact with fewer to draw on could have another barrier", "at electron barriers under 0.11 eV the Fermi level is inside r²SCAN's own conduction band, whose electrons may hold the barrier up", "in all of its cells the two crystals have mixed, so the interface isn't abrupt: the barrier there is that of the mixed layer found, and not of the contact's own crystal and face, and the interface energy includes the heat of that reaction, as far as this thin cell and short search let it go", "the search could add or remove atoms at the chemical potentials given, as if from a reservoir, and the interface energy includes what that gained; had the two crystals been their only source, with pure elements left over, the same cells would give −2.42 J/m², or less if those elements reacted in turn"]}, "run_times": ["structure search with the learned potential PET-MAD, 2 runs (88 to 139 atoms): 589 to 897 s each on 16 vCPUs (AMD EPYC).", "r²SCAN relaxation in our DFT code, 2 runs (88 to 139 atoms): 381 to 4,864 s each on 16 vCPUs (AMD EPYC).", "r²SCAN single point in our DFT code (88 atoms): 547 s on 16 vCPUs (AMD EPYC).", "r²SCAN single point in our DFT code (139 atoms): 329 s on 60 vCPUs (AMD EPYC)."]}